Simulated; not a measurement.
{"formula": "Ag2CdGeTe2Se2", "space_group": "Fmm2", "property": "plasma frequency and Fermi velocity", "method": {"name": "r²SCAN+rVV10", "program": "The DFT code and BoltzTraP2 26.3.1", "known_error": "In our tests on 28 metals, its plasma frequencies missed the measured ones by 13% in the median and were mostly too high, most of all in the magnets Fe and FeSn, at 1.7 and 2.6 times the measured."}, "notes": ["The remaining notes are on the crystal's structure and ground state.", "r²SCAN+rVV10 puts Cu's and Ag's filled d levels too high, so such a compound's gap is typically 0.6 to 1.1 eV too narrow, and can close."], "caution": "Some of these results are doubtful; see the notes after them.", "values": {"plasma_frequency_eV": null, "rms_fermi_velocity_1e5_m_per_s": null, "resistivity_times_mean_free_path_1e-16_ohm_m2": null}, "structure": {"cell": {"a": 8.509, "b": 8.783, "c": 12.304}, "sites": [["Ag", "8b", 0.25, 0.25, 0], ["Cd", "4a", 0, 0, 0.228], ["Ge", "4a", 0, 0, 0.7314], ["Te", "8c", 0, 0.2349, 0.8582], ["Se", "8d", 0.2265, 0, 0.6141]], "relaxed_in": "r²SCAN+rVV10", "starting_structure": "a calculated one from the Open Quantum Materials Database"}, "ground_state": {"method": "r²SCAN+rVV10", "program": "dft", "energy_above_hull_meV_per_atom": 44, "magnetic_order": "none"}, "notes_on_the_results": {"notes": ["BoltzTraP2 interpolated the bands from 407 irreducible k-points. The sums over the Fermi surface are at 300 K, without spin–orbit coupling. The plasma frequency is Drude's, unscreened. All electrons are taken to have one mean free path λ, which isn't calculated. Correlations that make electrons heavier are left out. The figures below failed a check, so they are only a guide, and aren't given as values.", "The plasma frequency is 0.22 eV along a, 0.18 along b and 0.17 along c, with a root mean square of 0.19. The root-mean-square velocity is 3.86 × 10⁵ m/s. On their own k-mesh, these sums have 0.003 states per eV and atom at the Fermi level.", "The resistivity times λ is 4200 × 10⁻¹⁶ Ω m² along a, 8400 along c and 9000 along b, with a harmonic mean of 6400. A product of over 999 isn't given as a value, since it is only rough, and the k-mesh's noise can make it far too low.", "With under 0.02 states per eV and atom at the Fermi level the sums are unsure, since the k-meshes may miss or misjudge such small pockets of carriers. The valence and conduction bands overlap by next to nothing, if at all, so the number of carriers depends strongly on the temperature.", "A plasma frequency under 0.2 eV may be mostly the k-mesh's noise."]}, "run_times": {"this_property": ["r²SCAN+rVV10 single point with band energies, 5 runs (8 atoms, 200 k-points): from 14 s (bands at 71 k-points) to 32 s (bands at 407 k-points) on 16 vCPUs (AMD EPYC), summing to 1.9 min.", "BoltzTraP2, band interpolation and Boltzmann transport, 3 runs (8 atoms, 3 bands): from 2 s (71 irreducible k-points) to 3 s (407 irreducible k-points) on 4 vCPUs (AMD EPYC), summing to 8 s.", "Together these used 30 vCPU-minutes."]}}